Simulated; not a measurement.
{"formula": "LaSc3Fe", "space_group": "Pm-3m", "property": "magnetic ground state among collinear orders", "method": {"name": "r²SCAN", "program": "dft", "known_error": "On metals of V to Ni other than oxides and halides in our tests, it told rightly whether a magnet has a net moment or is an antiferromagnet in 82 of 96, made strong magnets' net moments 14% too large on average, and gave moments to 13 of 22 that have no magnetic order. Its competing phases and elements may have used any of our builds. Put on one zero, their energies agreed within 0.13 meV per atom in nine of ten, but about one magnetic run in fifty ended in another state."}, "notes": ["The moments are spins alone, and a site's is that within a sphere whose radius is about 0.4 of its atom's shortest bond.", "r²SCAN puts the magnetic metals Cr, Fe and Co too low in energy beside many of their compounds, so one that has been made can seem unstable, most of all where that element is among its competing phases.", "Plain r²SCAN's moments in the antiferromagnetic metals that we tested were about right where the measured ones are large, but 1 to 2 μB too high where those are about 2 μB or less. Plain r²SCAN also gives moments, small or large, to many metals that have no magnetic order."], "caution": "Some of these results are doubtful; see the notes after them.", "values": {"magnetic_order": "antiferromagnetic", "kind_of_order_is_decided_in_this_method": true, "net_moment_μB_per_formula_unit": 0.0, "site_moments_μB": {"Sc": [0.11, -0.11, 0.0], "Fe": [0.86, -0.86]}, "list_of_orders": [{"order": "the ground state's order (spins opposed in 1/3 of the Fe–Fe pairs at 4.98 Å)", "energy_meV_per_magnetic_atom": -6.8}, {"order": "parallel spins on Fe (0.7 μB on Fe)", "energy_meV_per_magnetic_atom": 0}, {"order": "spins opposed in all of the Fe–Fe pairs at 4.98 Å (0.5 μB on Fe)", "energy_meV_per_magnetic_atom": 2.4}, {"order": "no moments", "energy_meV_per_magnetic_atom": 7.9}]}, "structure": {"cell": {"a": 4.983}, "sites": [["La", "1a", 0, 0, 0], ["Sc", "3c", 0, 0.5, 0.5], ["Fe", "1b", 0.5, 0.5, 0.5]], "relaxed_in": "r²SCAN", "starting_structure": "a calculated one from the Alexandria database"}, "ground_state": {"method": "r²SCAN", "program": "dft", "energy_above_hull_meV_per_atom": 127}, "notes_on_the_results": {"notes": ["By their coarse meshes of k-points, the list's energies can be several meV off.", "Spins are opposed in 1/3 of the Fe–Fe pairs at 4.98 Å and in 2/3 at 7.05 Å. The spins form alternating (100) layers, 5.0 Å apart.", "This is the lowest state found from nine collinear starts. The list's distances and energies, per Fe, are from rougher runs with fewer k-points, on the structure relaxed from parallel spins. With the full k-points, and relaxed only where that promised a gain, this state lies 4.3 meV per Fe below the state whose large Fe spins are parallel. Relaxing this order promised next to no gain, so its structure is the one to which the parallel start relaxed."]}}